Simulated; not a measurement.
{"formula": "Ca3GeO", "space_group": "Pm-3m", "property": "relaxed structure and formation energy", "method": {"name": "r²SCAN", "program": "dft", "known_error": "On compounds other than oxides and halides in our tests, it missed measured formation enthalpies by 0.06 eV per atom and volumes by 1.6% on average."}, "notes": ["A learned potential took the relaxation's first steps, and DFT finished it. No distortion of lower symmetry was looked for, except any that an order of spins or orbitals brings, so the crystal may be unstable against one.", "The hull is built from a list of measured and predicted phases of these elements, in the same method. Most of those were relaxed by a learned potential and then loosely by DFT, which in a few left the potential's cell as it was.", "The formation energy is relative to fcc Ca, diamond Ge and O₂ molecules."], "caution": "Some of these results are doubtful; see the notes after them.", "values": {"formation_energy_eV_per_atom": -1.741, "energy_above_hull_meV_per_atom": 0, "cohesive_energy_eV_per_atom": 4.34, "band_gap_eV": 0.24, "gap_is_direct": true, "least_direct_gap_eV": 0.24, "density_g_per_cm3": 3.33, "volume_Å3_per_atom": 20.82, "magnetic_order": "none", "dimensions_of_bonding": 3, "is_polar": false, "nearest_neighbours_Å": {"Ca–O": 2.35, "Ca–Ge": 3.33}, "neighbours": {"Ca": "2 O at 2.35 Å (180° apart), 8 Ca at 3.33 Å and 4 Ge at 3.33 Å", "Ge": "12 Ca at 3.33 Å [cuboctahedron]", "O": "6 Ca at 2.35 Å [OCa₆ octahedron]"}, "lowest_mixture_of_other_formulas": [{"formula": "Ca2Ge", "space_group": "Pnma", "share_of_atoms": 0.6, "formation_energy_eV_per_atom": -0.723, "structure_is_from": "the Materials Project"}, {"formula": "CaO", "space_group": "Fm-3m", "share_of_atoms": 0.4, "formation_energy_eV_per_atom": -3.219, "structure_is_from": "the Materials Project"}], "energy_above_that_mixture_meV_per_atom": -20}, "measured": ["Measured at an unlisted temperature, in space group Pnma: a = 6.689 Å, b = 9.451 Å and c = 6.681 Å (Velden and Jansen, Zeitschrift für anorganische und allgemeine Chemie 630, 234, 2004; COD 1535965). The relaxed volume is 1.4% smaller. The relaxed crystal is more symmetric than the measured one: its atoms are displaced by up to 0.14 Å. The measured crystal has four times as many atoms in its primitive cell.", "The measured optical gap is 0.8 eV, from a Tauc plot for a direct gap, at room temperature, by diffuse reflectance, on a pressed powder, for the crystal whose published structure has space group Imma (Ohashi et al., 2020).", "Measured: volume 21.14 Å³/atom (diffraction)."], "structure": {"cell": {"a": 4.704}, "sites": [["Ca", "3c", 0, 0.5, 0.5], ["Ge", "1a", 0, 0, 0], ["O", "1b", 0.5, 0.5, 0.5]], "relaxed_in": "r²SCAN", "before_relaxation": {"source": "a calculated one from the Materials Project", "space_group": "Pm-3m", "cell": {"a": 4.715}, "sites": [["Ca", "3c", 0, 0.5, 0.5], ["Ge", "1a", 0, 0, 0], ["O", "1b", 0.5, 0.5, 0.5]]}}, "notes_on_the_results": {"notes": ["With a gap as narrow as this crystal's, r²SCAN can put the wrong valley lowest, as it does in Ge.", "Another structure of this formula, a measured one (COD 1535965) in space group Pnma, lies 2 meV per atom below the crystal, which counts as a tie, and has nearly the same volume.", "The relaxed crystal is itself among the listed phases, one from the Materials Project, and the Materials Project or the COD lists a sample in its space group.", "No moments survive from a start with parallel spins.", "The band gap is direct, at Γ.", "In r²SCAN, a gap as narrow as this crystal's is often half the real one, or less."]}, "run_times": {"relaxation_and_ground_state": ["r²SCAN single point, 4 runs (5 atoms): from 1 s (108 k-points, light settings) to 3 s (108 k-points, spin-polarised, light settings) on 4 vCPUs (AMD EPYC), summing to 9 s.", "r²SCAN relaxation (5 atoms, 256 k-points, 3 steps): 11 s on 4 vCPUs (Intel Xeon).", "r²SCAN single point with band energies, 4 runs (5 atoms, 256 k-points): from 3 s (bands at 55 k-points) to 3 s (bands at 2 k-points) on 4 vCPUs (AMD EPYC), summing to 12 s.", "Together these used 2.1 vCPU-minutes."]}}